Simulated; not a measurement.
{"formula": "C24H10Cr2F4O10P2", "space_group": "P-1", "property": "effective masses", "method": {"name": "r²SCAN+rVV10 without spin–orbit coupling or phonons, as the bare bands' conductivity masses, averaged over each edge's carriers at 300 K", "program": "The DFT code and BoltzTraP2 26.3.1"}, "notes": ["A carrier's mass is the harmonic mean over directions.", "The distance to the next band is the least at one k-point, among the states within 0.1 eV of the edge.", "A density-of-states mass gives the effective density of states at 300 K, and can lie under the conductivity mass where a band isn't parabolic.", "Values are capped at 50 mₑ. A heavier mass is only rough, and the interpolation's noise can make it far too light.", "Coordinates of k are in the reciprocal axes of the conventional cell.", "The remaining notes are on the crystal's structure and ground state.", "In a crystal of molecules, the gap in r²SCAN+rVV10 was typically 35 to 45% narrower than by G₀W₀ in our tests."], "caution": "Some of these results are doubtful; see the notes after them.", "values": {"electron_mass_mₑ": 8.7, "electron_masses_by_direction_mₑ": {"at 5° from the normal to the bc plane": 4.5, "at 8° from [011]": 12, "at 15° from [01−1]": 28}, "electron_density_of_states_mass_mₑ": 8.2, "effective_density_of_conduction_states_at_300_K_per_cm3": 5.9e+20, "conduction_bottom_at": "Γ", "distance_to_the_next_conduction_band_eV": 0.2, "hole_mass_mₑ": 26, "hole_masses_by_direction_mₑ": {"at 15° from [1−10]": 12, "at 10° from [110]": 37, "normal to the ab plane": "over 50"}, "hole_density_of_states_mass_mₑ": 13, "effective_density_of_valence_states_at_300_K_per_cm3": 1.2e+21, "valence_top_at": "zone-boundary point k = (0, 0, 0.5)", "distance_to_the_next_valence_band_eV": 0.0}, "structure": {"cell": {"a": 8.149, "b": 8.887, "c": 10.06, "alpha": 114.55, "beta": 102.04, "gamma": 90.62}, "sites": [["Cr", "2i", 0.1914, 0.1841, 0.3571], ["H", "2i", 0.1321, 0.3885, 0.0819], ["H", "2i", 0.1994, 0.6453, 0.315], ["H", "2i", 0.2225, 0.3714, 0.8571], ["H", "2i", 0.3833, 0.6167, 0.8676], ["H", "2i", 0.4488, 0.8756, 0.0974], ["C", "2i", 0.0355, 0.0126, 0.1999], ["C", "2i", 0.0551, 0.3405, 0.3312], ["C", "2i", 0.0728, 0.1782, 0.4962], ["C", "2i", 0.2032, 0.4947, 0.0863], ["C", "2i", 0.241, 0.6403, 0.2185], ["C", "2i", 0.2533, 0.4855, 0.9598], ["C", "2i", 0.3176, 0.1882, 0.2203], ["C", "2i", 0.3294, 0.7791, 0.2239], ["C", "2i", 0.3406, 0.3598, 0.517], ["C", "2i", 0.3424, 0.6231, 0.9651], ["C", "2i", 0.3799, 0.7698, 0.0959], ["C", "2i", 0.4022, 0.9558, 0.564], ["P", "2i", 0.3586, 0.9822, 0.3807], ["O", "2i", -0.0018, 0.1796, 0.5816], ["O", "2i", 0.0312, 0.5619, 0.6803], ["O", "2i", 0.061, 0.09, 0.8955], ["O", "2i", 0.3959, 0.1861, 0.1375], ["O", "2i", 0.4248, 0.4712, 0.6149], ["F", "2i", 0.3178, 0.0593, 0.6621], ["F", "2i", 0.363, 0.8013, 0.5515]], "relaxed_in": "r²SCAN+rVV10", "starting_structure": "a measured one from the Crystallography Open Database"}, "ground_state": {"method": "r²SCAN+rVV10", "program": "dft", "energy_above_hull_meV_per_atom": 521, "magnetic_order": "none"}, "notes_on_the_results": {"notes": ["The valence band comes within 0.02 eV of its top at Γ too.", "Holes, whose edge lies at the zone-boundary point k = (0, 0, 0.5): 12.1 mₑ at 15° from [1−10], 37.3 at 10° from [110] and 260 normal to the ab plane, with a harmonic mean of 26.4. Their band comes within 0.02 eV of that edge at Γ, where the gap counts as direct. Their density-of-states mass, with all bands and valleys, is 13.1 mₑ. At the edge's own wavevector, the next band lies 0.08 eV lower. Among the states within 0.1 eV of the edge, that vertical distance falls to zero.", "A check of the slopes at some points suggests that the interpolation makes the holes about 9% too heavy.", "The remaining notes are on the crystal's structure and ground state.", "Its volume ends 5% smaller than in the measured structure from which it began. The calculation leaves out thermal and zero-point expansion."], "on_the_method": {"known_error": "We have no test on crystals of molecules or on bands as narrow as its electrons' and holes', whose masses depend strongly on the functional, and whose real carriers often hop as small polarons."}}, "run_times": {"this_property": ["r²SCAN+rVV10 single point with band energies, 4 runs (52 atoms, 18 k-points): from 33 s (bands at 50 k-points) to 2.3 min (bands at 320 k-points) on 16 vCPUs, summing to 6.4 min.", "BoltzTraP2, band interpolation and Boltzmann transport (52 atoms, 10 bands, 316 irreducible k-points): 5 s on 4 vCPUs (AMD EPYC).", "Together these used 1.7 vCPU-hours."]}}